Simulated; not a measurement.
{"formula": "Ba2SrAs2", "space_group": "P2_1/c", "property": "orbital make-up of the electronic states", "method": {"name": "r²SCAN+rVV10, with Löwdin's projections of the states", "program": "our DFT code", "known_error": "In our tests on 61 crystals, our DFT code and VASP agreed within 0.05 eV on a centre and 1 point on a share nine times in ten, but another choice of orbitals often changes a share by 10 to 60% of itself, and typically moves a centre by 0.1 eV, or by 0.3 for an early metal's d and 0.7 for a metal's p."}, "notes": ["Our DFT code projects the states on free atoms' orbitals, made orthogonal by Löwdin's method, and our own script averages over energy, so counts and shares are approximate.", "A shell's centre is the mean energy of the middle 80% of its filled states, over all its element's atoms, and its marks are the means around their 10% and 90% points. Its count includes its share of the bonds, so a formally empty shell has one too.", "Energies are from the valence-band top, and states are counted down to −17 eV. A shell may have gaps between its marks, so its centre is a mean and needn't be a level. Weight in a distant band can pull a mark far out, and the centre too.", "The shares of the highest filled and the lowest empty state are means over any states that are degenerate with them. Those within 0.3 eV can differ, since a flatter band nearby can outweigh that state.", "The rest of the states lies in shells that aren't named, such as most elements' outer s, or in no orbital, as between the atoms. Most metals' empty p shells aren't projected on, so their neighbours' counts and shares take in part of that weight.", "The empty d shells of Ba and Sr are projected on for the shares, and not for the counts.", "The d shells of Ba and Sr are wide enough to take in part of the neighbours' states, so their weight in the filled states can be too high.", "These states are calculated without spin–orbit coupling, which would split Ba 5p.", "The remaining notes are on the crystal's structure and ground state.", "The gap in r²SCAN+rVV10 is typically 20 to 30% too narrow, by our tests."], "caution": "The crystal's structure or ground state is in some doubt; see the notes after the results.", "structure": {"cell": {"a": 10.569, "b": 8.391, "c": 8.432, "beta": 84.67}, "sites": [["Ba", "4e", 0.0725, 0.2246, 0.4692], ["Ba", "4e", 0.3047, 0.6908, 0.5372], ["Sr", "4e", 0.3799, 0.1133, 0.6658], ["As", "4e", 0.1257, 0.5596, 0.2636], ["As", "4e", 0.372, 0.0625, 0.3067]], "relaxed_in": "r²SCAN+rVV10", "starting_structure": "a calculated one from the Alexandria database"}, "values": {"filled_shells": {"Ba 5p": {"electrons_per_atom": 6.0, "centre_eV": -13.17, "lower_mark_eV": -13.4, "upper_mark_eV": -12.9}, "As 4s": {"electrons_per_atom": 1.8, "centre_eV": -8.76, "lower_mark_eV": -9.1, "upper_mark_eV": -8.6}, "As 4p": {"electrons_per_atom": 5.0, "centre_eV": -0.75, "lower_mark_eV": -1.5, "upper_mark_eV": -0.3}}, "shares_within_0.3_eV_of_the_valence_band_top_percent": {"As 4p": 76, "Ba 5d": 11, "Sr 4d": 7, "the rest": 5}, "shares_within_0.3_eV_of_the_conduction_band_bottom_percent": {"Ba 5d": 73, "Sr 4d": 15, "As 4p": 3, "As 4s": 1, "the rest": 7}, "shares_of_the_highest_filled_state_percent": {"As 4p": 83, "Ba 5d": 9, "Sr 4d": 4, "the rest": 5}, "shares_of_the_lowest_empty_state_percent": {"Ba 5d": 78, "Sr 4d": 15, "As 4p": 2, "the rest": 5}}, "ground_state": {"method": "r²SCAN+rVV10", "program": "our DFT code", "energy_above_hull_meV_per_atom": 38, "magnetic_order": "none"}, "notes_on_the_results": {"notes": ["The highest energy at which Ba 5p holds most of the states is −12.86 eV, and the next band begins 3.60 eV above that.", "The remaining notes are on the crystal's structure and ground state.", "The crystal's relaxation moved far from the starting structure."]}, "run_times": {"this_property": ["Our DFT code, r²SCAN+rVV10 single point with density of states, 2 runs (20 atoms, 3×3×3 k-mesh, 294-point k-mesh for the density of states): 1.8 to 2.2 min each on 16 vCPUs.", "Of these, the runs added for the analysis of the shells (methods run: r²SCAN+rVV10) used 29 vCPU-minutes.", "Of these, the runs added for the analysis of the band edges (methods run: r²SCAN+rVV10) used 35 vCPU-minutes.", "A calculation may also rest on runs that weren't added for it."]}}